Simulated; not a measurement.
{"material": "HfO2 with Al on 12.5% of the cation sites and Mo on 6.25% of the cation sites, stress-free", "series": ["Fluorite oxides with 4 Al on cation sites and 2 Mo on cation sites, in a cell of 32 formula units, stress-free: the host changes", "HfO2 with 2n Al on cation sites and n Mo on cation sites, in a cell of 32 formula units, stress-free: the number n changes", "HfO2 with 4 X on cation sites and 2 Mo on cation sites, in a cell of 32 formula units, stress-free: the element X changes"], "method": "Plane-wave PAW DFT in our DFT code, with static nuclei, in a neutral periodic cell of 32 formula units, Hf26Al4Mo2O64. Structures were searched with the learned potential PET-MAD, which also proposed the steps, and relaxed on r²SCAN+rVV10's forces at the k-point (¼, ¼, ¼). Values in r²SCAN, PBEsol and LDA are each relaxed again in that functional, on its own lattice, and HSE06's are single points on the r²SCAN+rVV10 structures. Energies, gaps and charges are taken on four k-points that include Γ, after a search for lower electronic states, which also tries spin in the main method, and in the others if the gap is narrow. A gap is between the last filled and the first empty level there, a defect's included. The smooth cutoff is centred at 570 eV, or 510 eV in HSE06. The cell's edges are free and its angles held. The polar phase's long axis is a, its polar and spacer layers alternate along b, and its polar axis is c. Space groups are those of the pure oxides. The starting state was tested for a plateau by relaxing its atoms further, towards 0.001 eV/Å, and then its cell if they moved, and any fall of over 0.5 meV per formula unit was kept. The reversed states and any minimum on a route weren't tested so. The cations are in one fixed quasi-random arrangement. Coordinations are Hoppe's effective ones, with their weighted bond lengths. The dopants' and vacancies' sites aren't searched again in the reversed state, so it can differ in energy. Uniform reversal is a climbing elastic band on which the rows of anions along c are held in step, as is the ions' net shift along a and b. The atoms are otherwise free. A barrier is its top over the starting state. That top wasn't tested for a second unstable direction, so a lower way may lie beside it. The polarisation is half the charge that a reversal moves along c, by Berry phases. Those phases, and the images' and the reversed state's energies, are at (¼, ¼, ¼). The steepest slope is the field along c at which the band's own path would run downhill throughout. Nothing is relaxed in a field, so it only estimates the intrinsic coercive field. Real films switch by nuclei and moving walls, at lower fields. The free path holds no atoms, and its barrier depends on the cell's size. It was searched with PET-MAD, on which its way between the saddles rests. The other methods have only the saddle that is highest in the main one.", "known_errors": ["The checks against measurements give mean differences, for r²SCAN+rVV10 unless another method is named. Our marks were set beforehand. A value's is in brackets, and changes between compositions or stresses have to be within 50% of their size, with 80% going the right way.", "The polarisation by the tetragonal route, against spontaneous ones inferred from Y-doped HfO2 films: 12% off on 3 values (mark 20%). This met our marks.", "That polarisation, against √3 times the remanent one of (111) HfO2 films with Ce, Y or Zr: 2.1 times as large on 5 values (mark 20%); the changes are 46% off; 2 of 2 go the right way. This missed our marks. A remanent value counts only the part of a film that is polar and switches.", "The steepest slope of a uniform reversal's energy against its polarisation, on the route where it's least, against the coercive fields along c of (111) HfO2 films with Ce, Y or Zr: 7.7 times as large on 5 values (mark 50%). This missed our marks. Films switch by nuclei and moving walls.", "Barriers have no measured values. Other dopants weren't checked, nor the effects of vacancies or strain.", "VASP's r²SCAN+rVV10 differs by 4% on 22 barriers (of 74 meV per formula unit on average).", "In undoped crystals, on 24 barriers (of 106 meV per formula unit on average), the differences from the RPA are 5% for r²SCAN+rVV10, 7% for r²SCAN, 5% for PBEsol, 9% for LDA and 12% for HSE06.", "The free path is searched twice, the second time harder, and the lower sound one is kept. ", "Our DFT code warns that the Berry phases' mesh is coarse, but 2×2×4 k-points changed 15 polarisations by 0.3% at most.", "Another quasi-random arrangement of the dopants changed 48 uniform barriers by 11% on average, and 37 meV per formula unit at most."], "doubts": ["Some of these results are doubtful; see the notes after them."], "starting_state": {"r²SCAN+rVV10": {"a_b_c_A": [5.257, 4.97, 5.012], "volume_per_cation_site_A3": 32.74, "by_element": {"Al": {"coordination": 5.0, "bond_A": 1.92, "bader_charge_e": 2.59}, "Hf": {"coordination": 6.4, "bond_A": 2.114, "bader_charge_e": 2.73}, "Mo": {"coordination": 4.8, "bond_A": 1.863, "bader_charge_e": 2.85}, "O": {"coordination": 3.0, "bond_A": 2.062, "bader_charge_e": -1.36}}, "mean_anion_shifts_from_fluorite_A": {"tetragonal_along_a": 0.398, "polar_along_c": 0.192, "antipolar_along_c": 0.272}}, "gap_eV": {"r²SCAN+rVV10": 2.05, "HSE06": 3.04}}, "uniform_reversal": {"by the tetragonal structure": {"motion": "The threefold oxygens go back through their fluorite sites, and the same layers end polar.", "barrier_meV_per_formula_unit": {"r²SCAN+rVV10": 17.2, "PBEsol": 18.3, "LDA": 27.3, "HSE06": 8.3}, "HSE06_along_the_band": {"about": "The r²SCAN+rVV10 top is image 2, where the start is 0. HSE06 was run on each inner image whose r²SCAN+rVV10 energy over the start is positive and exceeds 80% of HSE06's at that top, and its highest counts as its top. Its own path wasn't relaxed.", "energy_by_image_meV_per_formula_unit": {"1": 4.8, "2": 8.3}}, "polarisation_uC_per_cm2": {"r²SCAN+rVV10": 39.0, "PBEsol": 40.2, "LDA": 47.2}, "steepest_slope_as_a_field_there_and_back_MV_per_cm": {"r²SCAN+rVV10": [11.6, 16.7], "PBEsol": [10.5, 16.5], "LDA": [12.0, 17.7]}, "reversed_state's_energy_meV_per_formula_unit": {"r²SCAN+rVV10": -13.1, "PBEsol": -11.8, "LDA": -13.8}, "r²SCAN+rVV10": {"tetragonal_minimum": "a distorted one, in which only 50% of the Hf and Zr that could have eight bonds keep them", "note": "A structure on the way lies below both polar states, so they're only metastable against it.", "anions'_mean_travel_against_the_cations_A": 0.419, "effective_charge_of_an_anion_over_that_travel_e": -1.9, "images": {"charge_switched_uC_per_cm2": [0.0, 6.6, 12.8, 24.3, 33.2, 38.4, 41.9, 46.7, 51.7, 57.7, 68.1, 71.7, 77.9], "energy_meV_per_formula_unit": [0.0, 9.6, 17.2, 6.2, -13.9, -26.9, -37.8, -31.1, -19.7, -12.1, -8.9, -10.0, -13.1], "largest_force_left_eV_per_A": 0.04}}, "top": {"r²SCAN+rVV10": {"a_b_c_A": [5.293, 4.987, 5.014], "volume_per_cation_site_A3": 33.08, "by_element": {"Al": {"coordination": 4.6, "bond_A": 1.878, "bader_charge_e": 2.59}, "Hf": {"coordination": 6.1, "bond_A": 2.103, "bader_charge_e": 2.73}, "Mo": {"coordination": 4.7, "bond_A": 1.853, "bader_charge_e": 2.86}, "O": {"coordination": 2.8, "bond_A": 2.042, "bader_charge_e": -1.36}}, "mean_anion_shifts_from_fluorite_A": {"tetragonal_along_a": 0.405, "polar_along_c": 0.122, "antipolar_along_c": 0.181}}, "gap_eV": {"r²SCAN+rVV10": 2.28, "HSE06": 3.3}}}, "with the layers changing roles": {"motion": "The spacer layers turn polar as the polar ones turn into spacers. Halfway is the Pbcn structure, or the tetragonal one where the antipolar shift vanishes.", "barrier_meV_per_formula_unit": {"r²SCAN+rVV10": 16.6}, "HSE06_along_the_band": {"about": "The r²SCAN+rVV10 top is image 3, where the start is 0. HSE06 was run on each inner image whose r²SCAN+rVV10 energy over the start is positive and exceeds 80% of HSE06's at that top, and its highest counts as its top. Its own path wasn't relaxed.", "energy_by_image_meV_per_formula_unit": {"1": -1.7, "2": -1.5, "3": -5.9, "4": -22.9}}, "polarisation_uC_per_cm2": {"r²SCAN+rVV10": 34.5, "r²SCAN": 30.8, "PBEsol": 35.4, "LDA": 44.3}, "steepest_slope_as_a_field_there_and_back_MV_per_cm": {"r²SCAN+rVV10": [6.8, 10.5], "r²SCAN": [14.2, 14.7], "PBEsol": [7.1, 10.6]}, "reversed_state's_energy_meV_per_formula_unit": {"r²SCAN+rVV10": -20.3, "r²SCAN": -25.8, "PBEsol": -17.6, "LDA": -15.5}, "no_field": "In LDA the band takes another way, or is too irregular for one.", "antipolar_shift_near_halfway_A": {"r²SCAN+rVV10": 0.36, "r²SCAN": 0.37, "PBEsol": 0.36, "LDA": 0.08}, "r²SCAN+rVV10": {"anions'_mean_travel_against_the_cations_A": 0.364, "effective_charge_of_an_anion_over_that_travel_e": -1.94, "images": {"charge_switched_uC_per_cm2": [0.0, 8.7, 17.0, 23.4, 31.6, 37.1, 40.5, 40.5, 43.6, 49.1, 55.6, 62.4, 69.1], "energy_meV_per_formula_unit": [0.0, 6.0, 14.1, 16.7, 10.2, -0.9, -6.6, -5.2, -2.2, -1.3, -5.9, -14.8, -20.3], "largest_force_left_eV_per_A": 0.06}}, "top": {"r²SCAN+rVV10": {"a_b_c_A": [5.425, 4.937, 5.051], "volume_per_cation_site_A3": 33.82, "by_element": {"Al": {"coordination": 5.2, "bond_A": 1.916, "bader_charge_e": 2.6}, "Hf": {"coordination": 5.8, "bond_A": 2.083, "bader_charge_e": 2.73}, "Mo": {"coordination": 5.0, "bond_A": 1.866, "bader_charge_e": 2.87}, "O": {"coordination": 2.7, "bond_A": 2.034, "bader_charge_e": -1.36}}, "mean_anion_shifts_from_fluorite_A": {"tetragonal_along_a": 0.475, "polar_along_c": 0.077, "antipolar_along_c": 0.308}}, "gap_eV": {"r²SCAN+rVV10": 2.3, "HSE06": 3.27}}}, "across the cation planes": {"motion": "The threefold oxygens go on through a plane of cations, by the Pbcm structure. That moves charge the opposite way to the other two routes.", "barrier_meV_per_formula_unit": {"r²SCAN+rVV10": 174.2, "r²SCAN": 193.4, "PBEsol": 170.8, "LDA": 154.6, "HSE06": 211.3}, "polarisation_uC_per_cm2": {"r²SCAN+rVV10": 81.7, "r²SCAN": 85.1, "PBEsol": 80.9, "LDA": 77.8}, "steepest_slope_as_a_field_there_and_back_MV_per_cm": {"r²SCAN+rVV10": [14.7, 16.9], "r²SCAN": [16.2, 17.8], "PBEsol": [15.5, 16.3], "LDA": [14.8, 16.4]}, "reversed_state's_energy_meV_per_formula_unit": {"r²SCAN+rVV10": 1.3, "r²SCAN": 5.3, "PBEsol": 1.2, "LDA": -2.1}, "r²SCAN+rVV10": {"anions'_mean_travel_against_the_cations_A": 0.818, "effective_charge_of_an_anion_over_that_travel_e": -2.04, "images": {"charge_switched_uC_per_cm2": [0.0, 9.1, 20.1, 36.1, 57.5, 81.6, 105.3, 125.7, 141.2, 154.1, 163.5], "energy_meV_per_formula_unit": [0.0, 9.8, 38.7, 81.9, 143.0, 174.2, 147.6, 100.0, 56.3, 13.0, 1.3], "largest_force_left_eV_per_A": 0.07}}, "top": {"r²SCAN+rVV10": {"a_b_c_A": [5.203, 4.9, 4.951], "volume_per_cation_site_A3": 31.56, "by_element": {"Al": {"coordination": 5.0, "bond_A": 1.908, "bader_charge_e": 2.59}, "Hf": {"coordination": 6.3, "bond_A": 2.118, "bader_charge_e": 2.71}, "Mo": {"coordination": 5.2, "bond_A": 1.906, "bader_charge_e": 2.82}, "O": {"coordination": 2.9, "bond_A": 2.058, "bader_charge_e": -1.35}}, "mean_anion_shifts_from_fluorite_A": {"tetragonal_along_a": 0.373, "polar_along_c": 0.583, "antipolar_along_c": 0.594}}, "gap_eV": {"r²SCAN+rVV10": 1.35, "HSE06": 2.29}}}}, "easiest_uniform_route": {"r²SCAN+rVV10": "with the layers changing roles or by the tetragonal structure (within 2 meV)"}, "lowest_free_path_found": {"search": "PET-MAD relaxed 14 paths, towards 3 reversed states. The one that was kept, by its r²SCAN+rVV10 top, began as the route with the layers changing roles, taken as a moving front. It has 1 high summit in PET-MAD, of which r²SCAN+rVV10 refined 1.", "barrier_meV_per_formula_unit": {"r²SCAN+rVV10": 4.9}, "PET-MAD": {"deepest_well_on_the_way_under_both_polar_states_meV_per_formula_unit": 24}, "r²SCAN+rVV10": {"barrier_eV_per_cell": 0.16, "barrier_over_the_lowest_uniform_one": 0.3, "rows_of_oxygen_at_the_top": {"under a fifth of the way": 15, "on their way": 1, "over four fifths of the way": 0}}, "top": {"r²SCAN+rVV10": {"a_b_c_A": [5.305, 4.965, 5.02], "volume_per_cation_site_A3": 33.05, "by_element": {"Al": {"coordination": 5.1, "bond_A": 1.919, "bader_charge_e": 2.6}, "Hf": {"coordination": 6.2, "bond_A": 2.105, "bader_charge_e": 2.73}, "Mo": {"coordination": 4.8, "bond_A": 1.863, "bader_charge_e": 2.86}, "O": {"coordination": 2.9, "bond_A": 2.054, "bader_charge_e": -1.36}}, "mean_anion_shifts_from_fluorite_A": {"tetragonal_along_a": 0.423, "polar_along_c": 0.161, "antipolar_along_c": 0.285}}, "gap_eV": {"r²SCAN+rVV10": 2.08, "HSE06": 3.07}}}, "changes": {"from": "HfO2, stress-free", "the barrier to uniform reversal by the tetragonal structure, in meV per formula unit": {"r²SCAN+rVV10": -68.4, "PBEsol": -61.5, "LDA": -51.6, "HSE06": -71.9, "methods_agree_on_the_sign": "yes among these, but there is no value in r²SCAN"}, "the barrier to uniform reversal with the layers changing roles, in meV per formula unit": {"methods_agree_on_the_sign": "yes among these, but there is no value in LDA"}, "the barrier to uniform reversal across the cation planes, in meV per formula unit": {"r²SCAN+rVV10": 6.5, "r²SCAN": 11.4, "PBEsol": 0.3, "LDA": -11.6, "HSE06": 11.2, "methods_agree_on_the_sign": "no"}, "the barrier on the lowest free path found, in meV per formula unit": {"r²SCAN+rVV10": -56.0, "note": "The two paths lead to different reversed states, by different routes, which the methods can rank differently."}, "the polarisation that reverses by the tetragonal structure, in μC/cm²": {"r²SCAN+rVV10": -14.9, "PBEsol": -14.2, "LDA": -9.7, "methods_agree_on_the_sign": "yes among these, but there is no value in r²SCAN"}, "the polarisation that reverses across the cation planes, in μC/cm²": {"r²SCAN+rVV10": 13.5, "r²SCAN": 15.8, "PBEsol": 13.2, "LDA": 10.4, "methods_agree_on_the_sign": "yes"}}, "r²SCAN+rVV10_structure_at_the_top_with_the_layers_changing_roles": {"cell_A": [[10.85, 0.0, 0.0], [0.0, 9.874, 0.0], [0.0, 0.0, 10.102]], "fractional_positions": {"Al": "0.0321 0.0012 0.0106; 0.5452 0.5074 0.5107; 0.4736 0.7565 0.7744; 0.7173 0.5033 0.2712", "Hf": "0.0207 0.0008 0.5064; 0.9720 0.2428 0.2488; 0.9816 0.2366 0.7572; 0.0235 0.5093 0.9957; 0.0108 0.5006 0.5144; 0.9740 0.7497 0.2531; 0.9777 0.7596 0.7658; 0.2211 0.9986 0.2548; 0.2302 0.0016 0.7635; 0.2691 0.2489 0.0060; 0.2622 0.2401 0.5104; 0.2367 0.5064 0.7470; 0.2771 0.7448 0.9943; 0.2844 0.7403 0.5159; 0.5166 0.0115 0.0077; 0.5213 0.9852 0.5249; 0.4819 0.2497 0.7511; 0.5300 0.5134 0.9899; 0.4804 0.7421 0.2515; 0.7274 0.0017 0.2492; 0.7280 0.0013 0.7642; 0.7750 0.2525 0.0100; 0.7704 0.2505 0.5066; 0.7323 0.5103 0.7470; 0.7694 0.7405 0.0070; 0.7699 0.7434 0.4995", "Mo": "0.2107 0.5039 0.2595; 0.4790 0.2530 0.2784", "O": "0.1559 0.1374 0.1195; 0.0932 0.1345 0.3711; 0.1490 0.1316 0.6249; 0.0896 0.1212 0.8747; 0.0686 0.4030 0.1694; 0.1796 0.4009 0.4132; 0.0795 0.3924 0.6686; 0.1823 0.4024 0.9169; 0.1671 0.6240 0.1214; 0.0776 0.6135 0.3580; 0.1547 0.6272 0.6097; 0.1112 0.6432 0.8688; 0.0667 0.9032 0.1650; 0.1742 0.8879 0.4172; 0.0814 0.8942 0.6682; 0.1754 0.9001 0.9271; 0.4134 0.1504 0.1303; 0.3373 0.1339 0.3591; 0.3966 0.1131 0.6176; 0.3472 0.1164 0.8799; 0.3086 0.3795 0.1806; 0.4309 0.3560 0.4192; 0.3233 0.3465 0.6708; 0.4280 0.3569 0.9208; 0.4193 0.6336 0.0942; 0.3177 0.6248 0.3288; 0.4097 0.6025 0.5757; 0.3625 0.6257 0.8431; 0.3239 0.8605 0.1626; 0.4230 0.8529 0.4171; 0.3319 0.8447 0.6811; 0.4288 0.8565 0.9191; 0.6590 0.1291 0.1124; 0.5814 0.1357 0.3618; 0.6499 0.1245 0.6146; 0.5893 0.1297 0.8645; 0.5510 0.3768 0.1766; 0.6744 0.3963 0.4162; 0.5752 0.3961 0.6610; 0.6784 0.3998 0.9134; 0.6682 0.6041 0.1191; 0.5774 0.6108 0.3590; 0.6592 0.6187 0.5990; 0.6014 0.6491 0.8576; 0.5709 0.8966 0.1704; 0.6705 0.8991 0.4196; 0.5700 0.8775 0.6810; 0.6770 0.9039 0.9325; 0.9126 0.1177 0.1008; 0.8378 0.1229 0.3598; 0.9035 0.1178 0.6122; 0.8326 0.1399 0.8521; 0.8128 0.3639 0.1802; 0.9295 0.3479 0.4223; 0.8325 0.3622 0.6642; 0.9317 0.3556 0.9210; 0.9217 0.6388 0.0980; 0.8285 0.6195 0.3494; 0.9032 0.6273 0.6145; 0.8541 0.6203 0.8632; 0.8163 0.8476 0.1749; 0.9223 0.8540 0.4211; 0.8234 0.8547 0.6718; 0.9285 0.8739 0.9236"}}, "notes_on_the_results": {"doubts": ["In r²SCAN, the reversed state of the route by the tetragonal structure relaxed to a structure nearer to the tetragonal phase. It ended 0.39 Å rms from the pure tetragonal phase, with 6 atoms over 0.7 Å from its sites, and 46% of the way to the Pbcn phase.", "In r²SCAN+rVV10 the band by the tetragonal structure passes through a structure 25 meV per formula unit below both polar states. The barrier that is given counts from the start, and the climb out of that structure is larger.", "On the route with the layers changing roles none of HSE06's inner points lies above the start, so it's given no barrier.", "In LDA the band with the layers changing roles settled on another way than in r²SCAN+rVV10, so its top (28.1 meV per formula unit) isn't counted as this route's barrier.", "In PET-MAD the free path passes through a structure 24 meV per formula unit below both polar states. The barrier that is given counts from the start, and the climb out of that structure is larger.", "The structure found as the free path's top lies no higher than an end of its path in HSE06 (-1.1 meV per formula unit), so it's no top there, and isn't given as a barrier.", "r²SCAN+rVV10 found no saddle near the free path's top, which was only relaxed across PET-MAD's path, and wasn't relaxed in other functionals."]}, "run_times": ["tighter r²SCAN+rVV10 relaxations of the phases in our DFT code, 14 runs (96 atoms): 76 to 134 s each on 8 vCPUs (AMD EPYC 9755, Intel Xeon 6975P-C).", "one route's r²SCAN+rVV10 relaxations and elastic bands in our DFT code, with starts and steps from PET-MAD, 4 runs (96 atoms): 1,163 to 4,022 s each on 8 vCPUs (AMD EPYC 9755).", "a search for paths with PET-MAD, and its r²SCAN+rVV10 saddles in our DFT code, 2 runs (96 atoms): 1,359 to 2,836 s each on 16 vCPUs (Intel Xeon 6975P-C, Intel Xeon Platinum 8124M).", "r²SCAN+rVV10 single points in our DFT code, with a search for lower electronic states and Bader charges (96 atoms): 2,553 s on 8 vCPUs (Intel Xeon 6975P-C).", "the phases, bands and saddle relaxed again in r²SCAN, in our DFT code, with steps from PET-MAD (96 atoms): 2,073 s on 8 vCPUs (AMD EPYC 9755).", "tighter r²SCAN relaxations of the phases in our DFT code (96 atoms): 334 s on 8 vCPUs (AMD EPYC 9755).", "r²SCAN single points in our DFT code, with a search for lower electronic states (96 atoms): 698 s on 8 vCPUs (AMD EPYC 9755).", "the phases, bands and saddle relaxed again in PBEsol, in our DFT code, with steps from PET-MAD (96 atoms): 1,501 s on 8 vCPUs (AMD EPYC 9755).", "tighter PBEsol relaxations of the phases in our DFT code (96 atoms): 304 s on 8 vCPUs (AMD EPYC 9755).", "PBEsol single points in our DFT code, with a search for lower electronic states (96 atoms): 267 s on 8 vCPUs (AMD EPYC 9755).", "the phases, bands and saddle relaxed again in LDA, in our DFT code, with steps from PET-MAD (96 atoms): 3,437 s on 8 vCPUs (AMD EPYC 9755).", "tighter LDA relaxations of the phases in our DFT code (96 atoms): 204 s on 8 vCPUs (AMD EPYC 9755).", "LDA single points in our DFT code, with a search for lower electronic states (96 atoms): 230 s on 8 vCPUs (AMD EPYC 9755).", "HSE06 single points in our DFT code, with a search for lower electronic states, 3 runs (96 atoms): 31 to 77 s each on one H100.", "r²SCAN+rVV10 single points in our DFT code, with a search for lower electronic states and Berry phases (96 atoms): 2,769 s on 8 vCPUs (AMD EPYC 9755).", "r²SCAN single points in our DFT code, with a search for lower electronic states and Berry phases (96 atoms): 1,617 s on 8 vCPUs (AMD EPYC 9755).", "PBEsol single points in our DFT code, with a search for lower electronic states and Berry phases (96 atoms): 889 s on 8 vCPUs (AMD EPYC 9755).", "LDA single points in our DFT code, with a search for lower electronic states and Berry phases (96 atoms): 678 s on 8 vCPUs (AMD EPYC 9755).", "r²SCAN+rVV10 single points in our DFT code, with a search for lower electronic states (96 atoms): 376 s on 8 vCPUs (AMD EPYC 9755)."]}